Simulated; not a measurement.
{"formula": "Na4In3GaO8", "space_group": "R-3m", "property": "Bader charges", "method": {"name": "r²SCAN, with Bader's analysis of the density", "program": "our DFT code", "known_error": "In our tests on over 100 crystals, our DFT code's and VASP's mean charges of an element differed by 0.01 e in the median, and by about 0.3 e at most, in perchlorates, where our DFT code's match a calculation with all the electrons."}, "notes": ["A Bader charge is not an oxidation state: in a salt it's usually smaller, and in an alloy it also counts how the atoms share the space.", "Our own script averages the atoms' charges, and gives any maximum of the density on a bond between two like atoms of a non-metal or metalloid to those atoms.", "The remaining notes are on the crystal's structure and ground state.", "The gap in r²SCAN is typically 20 to 30% too narrow, by our tests."], "values": {"mean_charges_e": {"Na": 0.87, "In": 1.88, "Ga": 1.92, "O": -1.38}, "mean_basin_volumes_Å3": {"Na": 7.9, "In": 11.7, "Ga": 7.7, "O": 14.4}}, "structure": {"cell": {"a": 6.359, "c": 16.231}, "sites": [["Na", "3a", 0, 0, 0], ["Na", "9e", 0.5, 0, 0], ["In", "9d", 0.5, 0, 0.5], ["Ga", "3b", 0, 0, 0.5], ["O", "6c", 0, 0, 0.2388], ["O", "18h", 0.1579, 0.8421, 0.5692]], "relaxed_in": "r²SCAN", "starting_structure": "a calculated one from the Alexandria database"}, "ground_state": {"method": "r²SCAN", "program": "our DFT code", "energy_above_hull_meV_per_atom": 28, "magnetic_order": "none"}, "run_times": {"this_property": ["Our DFT code, r²SCAN single point with Bader charges (16 atoms, 6×6×6 k-mesh): 26 s on 4 vCPUs (Intel Xeon)."]}}